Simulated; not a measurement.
{"guest": "O", "face": "CoSi₂(111)", "about": "O on the face and between the atoms under it. That bears on whether it gathers at the face of a growing film of CoSi2, or is buried in it. The face was cut from the crystal with a = 5.35 Å, with Si outermost. ", "coverage": "1 O atom in the cell, or 2.0 on each nm²", "method": "Plane-wave PAW DFT in VASP 6.6.1, with its usual datasets at 450 eV. rev-vdW-DF2 made the structures, from the proposals of the learned potential PET-MAD. RPBE, BEEF-vdW and r²SCAN+rVV10 are single points on those, with all lengths scaled to each one's own lattice. The face is an ideal one, in a small cell with no other defect, and energies are electronic unless they say otherwise. The slab is Co16Si32, 10.7 Å thick with its lowest 12 atoms held, in a cell of 0.50 nm² by 24.3 Å. Its k-mesh is 3×3 for structures and 5×5 for energies, which are extrapolated from a Gaussian smearing of 0.2 eV, and have a dipole correction. The slab's runs have no spin, and each state was tested for a magnet from one start in rev-vdW-DF2. Against rev-vdW-DF2's, lengths are +0.7% in RPBE, +0.2% in BEEF-vdW, -0.7% in r²SCAN+rVV10. A depth is measured from the surface that a ball of radius 4 Å traces as it rolls over the film's nuclei. An atom is on the face where that is negative, shallow down to 2.58 Å, and deep from there to 5.16 Å.", "search": "PET-MAD relaxed 108 starts of the atom, on the face and under it, and found 13 minima that leave the other atoms on their sites. DFT relaxed the lowest few of each zone, and also started in up to three shallow holes where PET-MAD has no minimum. A zone's state is the lowest that ended there. Any structure in which whole planes of the film had slid was set aside, even if lower, since these values are for the unfaulted film. PET-MAD then tried 20 bands between near minima, and 48 pushes of the atom. A top is the highest saddle that DFT converged on the lowest route that was found between two states, and was followed down on both sides. A route may begin at any site on the face whose depth is less than −0.8 Å, since moves along the face are taken to be easier. A lower state or route may exist, and a hop this near the face needn't have the bulk's barrier. Last, as a test, each buried state with a film atom over 0.6 Å off its clean site was shaken at random, by about 0.08 Å an atom, and relaxed again. One such shake can miss an unstable state.", "known_errors": ["Our check against measurements, mostly quoted ones, had only lone atoms in pure metals, with no halogen and only two on a lattice site. It added the interstitials' zero-point energies. For the deepest H's energy against the enthalpy of solution in the bulk, in 14 cases (H), rev-vdW-DF2 was off by a mean 0.11 eV (24% of their mean size), and by 21% in the changes between them, which met our mark. The first figure is 42% in RPBE, 52% in BEEF-vdW and 23% in r²SCAN+rVV10. For the face's state against the deepest, beside the enthalpy of segregation, in 15 cases (C, S, Si and H), rev-vdW-DF2 was off by a mean 0.29 eV (23% of their mean size), and by 56% in the changes between them, which missed our mark. The first figure is 25% in RPBE, 25% in BEEF-vdW and 30% in r²SCAN+rVV10. Those on a lattice site were off by 0.70 eV (50%) and 0.75 eV (79%), against measurements that we had marked beforehand as weak.", "For the barriers against measured ones, most of which are of diffusion in the bulk and were set beside the inner hop's, in 15 cases (C, H, N and O), rev-vdW-DF2 was off by a mean 0.24 eV (18% of their mean size), and by 34% in the changes between them, which missed our mark. The first figure is 17% in RPBE, 19% in BEEF-vdW and 19% in r²SCAN+rVV10.", "In random samples, the differences between a case's states and tops moved by a mean 0.01 eV (1% of their mean size) and at most 0.10 eV, in 174 cases, with two more k-points each way in rev-vdW-DF2. Lone atoms' formation energies then moved by a mean 0.01 eV (1% of their mean size) and at most 0.14 eV, in 171 cases. The Bader charges' grid wasn't tested.", "Our DFT code, a second code with its own datasets, differed on the energies between states and tops by a mean 0.02 eV (1% of their mean size) and at most 0.14 eV, in 122 cases, and in r²SCAN+rVV10 by a mean 0.02 eV (1% of their mean size) and at most 0.15 eV, in 122 cases. It didn't repeat the formation energies.", "On lattice sites, a larger slab moved those differences in rev-vdW-DF2 by a mean 0.11 eV (13% of their mean size) and at most 0.53 eV, in 18 cases, and the formation energies by a mean 0.09 eV (5% of their mean size) and at most 0.59 eV, in 20 cases.", "Between the atoms, a larger slab moved those differences in rev-vdW-DF2 by a mean 0.08 eV (4% of their mean size) and at most 0.37 eV, in 9 cases, and the formation energies by a mean 0.05 eV (4% of their mean size) and at most 0.20 eV, in 9 cases.", "With three times the starts, on the same potential, 1 of 119 states and 1 of 15 tops were new or over 0.05 eV lower."], "states": {"on the face": {"formation_energy_eV": {"from": "H2O less H2, in the gas", "rev-vdW-DF2": -0.14, "RPBE": 0.16, "BEEF-vdW": -0.08, "r²SCAN+rVV10": -0.14, "range": "0.30 eV, 231% of their mean size", "signs": "differ"}, "in_rev-vdW-DF2": {"depth_Å": -1.47, "height_over_the_clean_face's_outermost_atoms_Å": 1.13, "nearest_neighbours_Å": {"Si": [1.63], "Co": [1.96]}, "bader_charge_e": -1.29, "largest_move_of_a_film_atom_Å": 0.21, "strain_energy_of_the_film_without_its_guests_on_the_structures_mesh_eV": 0.23, "wavenumbers_cm-1": "177 353 708", "it_and_its_neighbours_Å": "O 0.00 0.00 1.13; Si 1.13 -0.66 0.16; Co -0.92 0.52 -0.52"}}, "shallow": {"formation_energy_eV": {"from": "H2O less H2, in the gas", "rev-vdW-DF2": 1.21, "RPBE": 1.72, "BEEF-vdW": 1.44, "r²SCAN+rVV10": 1.4, "range": "0.51 eV, 35% of their mean size", "signs": "agree"}, "energy_over_that_on_the_face_eV": {"rev-vdW-DF2": 1.34, "RPBE": 1.56, "BEEF-vdW": 1.52, "r²SCAN+rVV10": 1.54, "range": "0.22 eV, 15% of their mean size", "signs": "agree"}, "in_rev-vdW-DF2": {"depth_Å": 1.99, "height_over_the_clean_face's_outermost_atoms_Å": -2.4, "nearest_neighbours_Å": {"Si": [1.68, 1.7], "Co": [1.88]}, "bader_charge_e": -1.54, "largest_move_of_a_film_atom_Å": 0.67, "strain_energy_of_the_film_without_its_guests_on_the_structures_mesh_eV": 1.77, "wavenumbers_cm-1": "195 630 708", "it_and_its_neighbours_Å": "O 0.00 0.00 -2.40; Si 1.43 -0.84 -2.65; Si -0.59 0.33 -0.83; Co -0.93 0.53 -3.94"}}, "deep": {"formation_energy_eV": {"from": "H2O less H2, in the gas", "rev-vdW-DF2": 1.06, "RPBE": 1.57, "BEEF-vdW": 1.28, "r²SCAN+rVV10": 1.22, "range": "0.51 eV, 40% of their mean size", "signs": "agree"}, "energy_over_that_on_the_face_eV": {"rev-vdW-DF2": 1.2, "RPBE": 1.41, "BEEF-vdW": 1.36, "r²SCAN+rVV10": 1.36, "range": "0.21 eV, 16% of their mean size", "signs": "agree"}, "in_rev-vdW-DF2": {"depth_Å": 3.28, "height_over_the_clean_face's_outermost_atoms_Å": -3.67, "nearest_neighbours_Å": {"Si": [1.7, 1.7], "Co": [1.88]}, "bader_charge_e": -1.54, "largest_move_of_a_film_atom_Å": 0.52, "strain_energy_of_the_film_without_its_guests_on_the_structures_mesh_eV": 2.05, "wavenumbers_cm-1": "231 655 710", "it_and_its_neighbours_Å": "O 0.00 0.00 -3.67; Si -1.47 -0.17 -2.83; Si 0.57 -1.33 -4.57; Co 0.92 1.64 -3.69"}}}, "barriers": {"rates": "By transition-state theory for one atom, at kT/h over the highest in free energy of the top and the two states, with no tunnelling or count of equivalent paths. Only that atom vibrates, harmonically and as in rev-vdW-DF2, with modes under 50 cm⁻¹ raised to that. At a top it has the two modes across its own motion.", "°C": [200, 300, 400], "from the face to the shallow state": {"route": "PET-MAD's route has 4 saddles, of which DFT tried the highest 3.", "inward": {"barrier_eV": {"rev-vdW-DF2": 1.96, "RPBE": 2.21, "BEEF-vdW": 2.13, "r²SCAN+rVV10": 2.21, "range": "0.25 eV, 12% of their mean size"}, "rev-vdW-DF2_zero_point_change_to_the_top_eV": -0.01, "rev-vdW-DF2_prefactor_at_300_°C_per_s": "4.3e+12", "log10_rate_constant_per_s": {"rev-vdW-DF2": [-8.1, -4.4, -1.9], "RPBE": [-10.8, -6.7, -3.8], "BEEF-vdW": [-9.9, -6.0, -3.2], "r²SCAN+rVV10": [-10.8, -6.7, -3.8], "range": [2.7, 2.3, 1.9]}}, "outward": {"barrier_eV": {"rev-vdW-DF2": 0.61, "RPBE": 0.65, "BEEF-vdW": 0.61, "r²SCAN+rVV10": 0.67, "range": "0.06 eV, 9% of their mean size"}, "rev-vdW-DF2_zero_point_change_to_the_top_eV": -0.03, "rev-vdW-DF2_prefactor_at_300_°C_per_s": "6.3e+12", "log10_rate_constant_per_s": {"rev-vdW-DF2": [6.6, 7.7, 8.5], "RPBE": [6.1, 7.3, 8.2], "BEEF-vdW": [6.6, 7.7, 8.5], "r²SCAN+rVV10": [6.0, 7.2, 8.1], "range": [0.6, 0.5, 0.4]}}, "top_in_rev-vdW-DF2": {"depth_Å": 0.85, "height_over_the_clean_face's_outermost_atoms_Å": -1.32, "nearest_neighbours_Å": {"Si": [1.73, 1.92, 1.96], "Co": [1.93]}, "bader_charge_e": -1.61, "largest_move_of_a_film_atom_Å": 0.72, "strain_energy_of_the_film_without_its_guests_on_the_structures_mesh_eV": 1.98, "wavenumbers_cm-1": "370 640", "it_and_its_neighbours_Å": "O 0.00 0.00 -1.32; Si -1.66 0.43 -1.54; Si 0.47 1.31 0.00; Co 0.88 -1.44 -0.40; Si 0.53 -0.87 -3.00"}, "minima_on_its_two_sides_in_rev-vdW-DF2": {"outer": {"is": "on the face", "depth_Å": -0.45, "eV_against_the_top_on_the_structures_mesh": -1.09}, "inner": {"is": "shallow", "depth_Å": 1.51, "eV_against_the_top_on_the_structures_mesh": -0.39}}}, "from the shallow state to the deep state": {"route": "PET-MAD's route has 1 saddle.", "inward": {"barrier_eV": {"rev-vdW-DF2": 0.73, "RPBE": 0.75, "BEEF-vdW": 0.76, "r²SCAN+rVV10": 0.84, "range": "0.11 eV, 14% of their mean size"}, "rev-vdW-DF2_zero_point_change_to_the_top_eV": -0.03, "rev-vdW-DF2_prefactor_at_300_°C_per_s": "5.9e+12", "log10_rate_constant_per_s": {"rev-vdW-DF2": [5.3, 6.6, 7.6], "RPBE": [5.0, 6.4, 7.4], "BEEF-vdW": [4.9, 6.3, 7.3], "r²SCAN+rVV10": [4.1, 5.7, 6.8], "range": [1.2, 0.9, 0.8]}}, "outward": {"barrier_eV": {"rev-vdW-DF2": 0.87, "RPBE": 0.9, "BEEF-vdW": 0.92, "r²SCAN+rVV10": 1.01, "range": "0.14 eV, 15% of their mean size"}, "rev-vdW-DF2_zero_point_change_to_the_top_eV": -0.03, "rev-vdW-DF2_prefactor_at_300_°C_per_s": "6.9e+12", "log10_rate_constant_per_s": {"rev-vdW-DF2": [3.8, 5.4, 6.6], "RPBE": [3.6, 5.2, 6.4], "BEEF-vdW": [3.4, 5.0, 6.2], "r²SCAN+rVV10": [2.3, 4.2, 5.5], "range": [1.5, 1.2, 1.1]}}, "top_in_rev-vdW-DF2": {"depth_Å": 2.54, "height_over_the_clean_face's_outermost_atoms_Å": -2.92, "nearest_neighbours_Å": {"Si": [1.7, 1.97, 2.07], "Co": [1.88]}, "bader_charge_e": -1.54, "largest_move_of_a_film_atom_Å": 0.66, "strain_energy_of_the_film_without_its_guests_on_the_structures_mesh_eV": 1.64, "wavenumbers_cm-1": "391 687", "it_and_its_neighbours_Å": "O 0.00 0.00 -2.92; Si 1.67 -0.16 -2.67; Co -0.84 1.37 -3.89; Si -0.64 -1.04 -4.47; Si -0.55 1.04 -1.21"}, "minima_on_its_two_sides_in_rev-vdW-DF2": {"outer": {"is": "shallow", "depth_Å": 1.99, "eV_against_the_top_on_the_structures_mesh": -0.78}, "inner": {"is": "deep", "depth_Å": 3.41, "eV_against_the_top_on_the_structures_mesh": -0.77}}}}, "run_times": ["rev-vdW-DF2 single points on a crystal at several volumes in VASP (3 atoms): 390 s on 16 vCPUs (AMD EPYC).", "RPBE single points on a crystal at several volumes in VASP (3 atoms): 37 s on 16 vCPUs (AMD EPYC).", "BEEF-vdW single points on a crystal at several volumes in VASP (3 atoms): 445 s on 16 vCPUs (AMD EPYC).", "r²SCAN+rVV10 single points on a crystal at several volumes in VASP (3 atoms): 148 s on 16 vCPUs (AMD EPYC).", "a search with the learned potential PET-MAD, 6 runs (48 to 49 atoms): 15 to 1,168 s each on 16 vCPUs (AMD EPYC).", "rev-vdW-DF2 relaxation of a slab in VASP, with the learned potential PET-MAD choosing the steps, 10 runs (48 to 49 atoms): 197 to 961 s each on 16 vCPUs (AMD EPYC, Intel Xeon).", "rev-vdW-DF2 single point on a slab in VASP, with Bader's charges by critic2, 8 runs (48 to 49 atoms): 358 to 740 s each on 16 vCPUs (AMD EPYC, Intel Xeon).", "RPBE, BEEF-vdW and r²SCAN+rVV10 single points on a slab in VASP, 6 runs (48 to 49 atoms): 1,474 to 2,439 s each on 16 vCPUs (AMD EPYC).", "rev-vdW-DF2 test for spin in VASP (48 atoms): 543 s on 16 vCPUs (Intel Xeon).", "rev-vdW-DF2 test for spin, force constants of a guest, and single point without it in VASP, 5 runs (49 atoms): 1,027 to 2,304 s each on 16 vCPUs (AMD EPYC).", "rev-vdW-DF2 search for a saddle in VASP, with the learned potential PET-MAD choosing the steps, 4 runs (49 atoms): 543 to 1,026 s each on 16 vCPUs (AMD EPYC).", "rev-vdW-DF2 relaxations from a saddle's two sides in VASP, with the learned potential PET-MAD choosing the steps, 2 runs (49 atoms): 1,094 to 1,443 s each on 16 vCPUs (AMD EPYC).", "rev-vdW-DF2 relaxation of a molecule, and its single points in four functionals, in VASP, 2 runs (2 to 3 atoms): 132 to 209 s each on 16 vCPUs (AMD EPYC)."]}